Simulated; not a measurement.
{"fragment": "OH", "formula": "HO", "face": "β-Mo₂N(001)", "about": "Part of a network of reactions for the thermal atomic layer deposition of Mo2N on itself. The slab was cut from the crystal at rev-vdW-DF2's lattice (a = 4.244, c = 7.987 Å), and is 10.3 Å thick, with its lowest 67% of atoms held and Mo and N outermost. In rev-vdW-DF2 it had the lowest surface energy of 12 endings with the film's own formula, of 8 low-index faces that aren't polar, each in its smallest cell. In rev-vdW-DF2's tests of this slab with Cl, CO and an adatom, a finer k-mesh than the energies' moved an energy of adsorption by up to 0.03 eV (1.3%), a wider cell (where the site was the same) by 0.01 eV (0.4%), and more held layers by 0.01 eV (0.6%), where the percentages are of those energies' mean size. In rev-vdW-DF2 3.5% of the bulk crystal's phonon modes are imaginary, down to 125i cm⁻¹, so it may distort, though this slab didn't. By that functional's static energies this ending would take up more N wherever the film is stable, so a lone fragment here binds to a face that would probably be partly covered. Vibrations are taken on a rigid slab, so by the reduced mass the stretch of a bond to one of its N, other than H's, can be a quarter or more too low. The film is taken to be this form of the crystal, though it may grow in another, or be amorphous.", "method": "Plane-wave PAW DFT. rev-vdW-DF2 made the structures and vibrations, from starts that learned potentials proposed, and r²SCAN+rVV10, optB88-vdW and RPBE are single points on those structures. optB88-vdW is close kin to rev-vdW-DF2, so their agreement shows little, and RPBE has no dispersion, so it binds large fragments too weakly. A star marks what is adsorbed. Each fragment is alone in its cell on a clean face, where a film that grows is crowded and rough. Energies are electronic, with no zero-point energy unless they say so. The slab is Mo72N36, with its lowest 72 atoms held, in a cell of 1.08 nm² by 25 Å, with a dipole correction. Its k-mesh is 2×2 shifted for structures and 3×3 shifted for energies, which are extrapolated from a Gaussian smearing of 0.2 eV. Each energy had a search for lower electronic states. rev-vdW-DF2's also tested for a magnet, and the other methods have spin only where it found one. Free molecules and solids were relaxed in rev-vdW-DF2 too, in cells and meshes of their own, and each method has one cutoff for them and the slab. Atoms count as bonded within 1.22 times the sum of their covalent radii plus 0.1 Å, and hollows of different stacking aren't told apart. Wavenumbers are with the slab held still, so by the reduced mass the stretch of a bond to one of its atoms is too low, by up to about half where that atom is much the lighter.", "search": "The learned potential PET-MAD relaxed 32 starts, which were made by docking it at random sites. It then tried 16 changes to the lowest. Another learned potential relaxed 48 more starts. DFT relaxed 3 of the proposed structures.", "known_errors": ["Against 9 binding energies of H, O and small molecules on Ru, Rh and Ir, derived from measurements, the mean absolute error was 0.33 eV (29% of the mean size) in rev-vdW-DF2, 0.49 (43%) in r²SCAN+rVV10, 0.33 (29%) in optB88-vdW and 0.29 (25%) in RPBE. In rev-vdW-DF2, all of them were too strong. RPBE's error is mostly that of NH₃ and two alkanes, which it binds too weakly or not at all. In rev-vdW-DF2, 7 differences between them of over 0.2 eV (0.61 on average) were 25% off, and 100% had the right sign. So rev-vdW-DF2 missed our pass mark (0.2 eV and 25%, with differences under 50% off and 85% right in sign). Trends between faces are barely tested. No measured case had a halogen, a precursor or a large ligand, or was on Mo or a compound.", "A random 75 early fragments were searched again, about three times as hard and from another seed. In rev-vdW-DF2 that found a state over 0.1 eV lower (3% of a mean formation energy) in 6 of them, by at most 0.8 eV. The larger ones among them had had about 50 to 65 starts on PET-MAD, where later ones have 112."], "formation_energy_eV": {"reaction": "H2O(g) → OH* + 0.5 H2(g)", "rev-vdW-DF2": -1.01, "r²SCAN+rVV10": -1.1, "optB88-vdW": -1.07, "RPBE": -0.53, "range": "0.57 eV, 61% of their mean size (0.09 eV without RPBE)", "signs": "agree"}, "in_rev-vdW-DF2": {"bonded": "O to 2 Mo", "bonds_to_the_slab_Å": {"O1–Mo(s)": [2.16, 2.2]}, "own_bonds_Å": {"O1–H2": 0.98}, "bader_charge_e": -0.6, "bader_charges_e": {"O1": -1.12, "H2": 0.52}, "work_function_eV": {"clean": 4.15, "with_it": 4.18}, "d_band_centre_of_the_bonded_atoms_when_clean_eV": -0.3, "largest_move_of_a_slab_atom_Å": 0.17, "wavenumbers_cm-1": "213 216 414 553 760 3583", "poses_and_their_eV_above_it_on_the_structures_mesh": [["O to 2 Mo", 0.0], ["O to 1 Mo", 0.02], ["O to 2 Mo", 0.04]], "structure_Å": "O1 0.00 0.00 1.38; H2 0.03 -0.90 1.75; Mo(s) 1.40 0.36 -0.29; Mo(s) -1.41 0.34 -0.22"}, "run_times": ["a search for a fragment's poses with the learned potential PET-MAD (110 atoms): 150 s on 16 vCPUs (AMD EPYC).", "relaxations with a learned potential, and not DFT (110 atoms): 6 s on one shared H100.", "rev-vdW-DF2 relaxation of a slab, 4 runs (108 to 110 atoms): 56 to 136 s each on 16 vCPUs (AMD EPYC, Intel Xeon).", "rev-vdW-DF2 single point on a slab, with a search for lower electronic states, 4 runs (108 to 110 atoms): 35 to 1,563 s each on 16 vCPUs (AMD EPYC, Intel Xeon).", "r²SCAN+rVV10 single point on a slab, with a search for lower electronic states, 2 runs (108 to 110 atoms): 298 to 332 s each on 16 vCPUs (Intel Xeon).", "optB88-vdW single point on a slab, with a search for lower electronic states, 2 runs (108 to 110 atoms): 124 to 247 s each on 16 vCPUs (Intel Xeon).", "RPBE single point on a slab, with a search for lower electronic states, 2 runs (108 to 110 atoms): 114 to 180 s each on 16 vCPUs (Intel Xeon).", "rev-vdW-DF2 force constants of an adsorbate by finite differences in the DFT code (110 atoms): 305 s on 16 vCPUs (AMD EPYC)."]}